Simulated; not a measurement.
{"formula": "LuNbO4", "space_group": "P2/c", "property": "surface energy and band edges", "of": {"face": "(0 0 1)", "termination": "O, with O at 0.36 Å and LuNb at 1.20 Å beneath it as cut"}, "method": {"name": "r²SCAN on a slab, with HSE06 for the band edges that are marked so", "program": "dft", "known_error": "In our tests on ten faces, ionisation energies were on average 0.4 eV off in HSE06 and 0.8 in r²SCAN, and up to 1.1 and 1.7 too low (MgO), and seven faces' affinities 0.3 and 0.4 eV off on average, and up to 0.9 and 1.2; the surface energy is untested."}, "notes": ["The band edges are the crystal's own, and leave out the face's states in the gap.", "The cut breaks 14.8 Lu–O (2.27 to 2.29 Å) and 7.4 Nb–O (2.29 Å) bonds per nm², for the two new faces together.", "The slab is bare and stoichiometric. A learned potential (PET-OMat) chose its cut and starting positions, from which r²SCAN relaxed it, with its middle held. A reconstruction may have been missed.", "The remaining notes are on the crystal's structure and ground state.", "In a wide-gap oxide of Ti, V, Nb, Ta, Mo or W, the gap in r²SCAN is typically 0 to 15% below the measured edge of absorption, by our tests."], "caution": "Some of these results are doubtful; see the notes after them.", "structure": {"cell": {"a": 5.051, "b": 5.358, "c": 5.246, "beta": 95.29}, "sites": [["Lu", "2e", 0, 0.2409, 0.25], ["Nb", "2f", 0.5, 0.7088, 0.25], ["O", "4g", 0.2503, 0.0744, 0.5891], ["O", "4g", 0.2605, 0.4403, 0.9799]], "relaxed_in": "r²SCAN", "starting_structure": "a calculated one from the Materials Project", "slab": {"atoms": 36, "thickness_A": 15.7, "surface_cell": {"a": 5.05, "b": 5.36, "gamma": 90.0}}}, "values": {"surface_energy_J_per_m2": 1.16, "ionisation_energy_eV": 7.8, "electron_affinity_eV": 3.96, "ionisation_energy_hse06_eV": 8.58, "electron_affinity_hse06_eV": 3.61, "gap_at_face_eV": 3.67, "filled_surface_states_above_valence_top_eV": 0.17, "tensile_surface_stress_averaged_over_directions_N_per_m": 3.0, "outer_atoms_move_out_from_slab_middle_A": {"O": -0.15}}, "ground_state": {"method": "r²SCAN", "program": "dft", "energy_above_hull_meV_per_atom": 0, "magnetic_order": "none"}, "notes_on_the_results": {"notes": ["The surface stress isn't converged with thickness: a thinner slab gives 4.0 N/m."]}, "run_times": {"this_property": ["The learned potential PET-OMat, first guess at the structure, which DFT may not use (12 atoms): 9 s on 4 vCPUs (AMD EPYC).", "The learned potential PET-OMat, screening and relaxations of candidate slabs, 3 runs (at most 128 atoms): from 65 s (1 face) to 6.8 min (13 faces) on 16 vCPUs (Intel Xeon), summing to 11 min.", "r²SCAN relaxation in a fixed cell, 6 runs (cell with vacuum): from 15 s (24 atoms, 16 k-points, 7 steps) to 37 s (72 atoms, 9 k-points, 7 steps) on 16 vCPUs (AMD EPYC), summing to 2.1 min.", "r²SCAN single point, 9 runs: from 5 s (12 atoms, 80 k-points) to 35 s (48 atoms, 4 k-points, cell with vacuum) on 4 vCPUs (AMD EPYC), summing to 2.4 min.", "r²SCAN single point, 3 runs (cell with vacuum): from 12 s (36 atoms, 16 k-points) to 23 s (72 atoms, 9 k-points) on 16 vCPUs (AMD EPYC), summing to 50 s.", "r²SCAN single point with band energies, 3 runs (cell with vacuum): from 25 s (36 atoms, 16 k-points, bands at 38 k-points) to 48 s (72 atoms, 9 k-points, bands at 20 k-points) on 16 vCPUs, summing to 99 s.", "r²SCAN single point with band energies, 2 runs (12 atoms, bands at 1 k-point): 6 s (40 k-points) and 7 s (54 k-points) on 4 vCPUs (AMD EPYC).", "HSE06 single point with band energies (12 atoms, 40 k-points, bands at 3 k-points): 12 s on 16 vCPUs (AMD EPYC).", "HSE06 single point, 3 runs (cell with vacuum): from 21 s (24 atoms, 9 k-points) to 59 s (48 atoms, 4 k-points) on 16 vCPUs (AMD EPYC), summing to 1.9 min.", "Together these used 4.9 vCPU-hours.", "These runs were for 3 cuts of its faces together."]}}